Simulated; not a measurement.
{"formula": "ScAu7Zn5", "space_group": "Imm2", "property": "plasma frequency and Fermi velocity", "method": {"name": "r²SCAN", "program": "The DFT code and BoltzTraP2 26.3.1", "known_error": "In our tests on 28 metals, its plasma frequencies missed the measured ones by 13% in the median and were mostly too high, most of all in the magnets Fe and FeSn, at 1.7 and 2.6 times the measured."}, "notes": ["BoltzTraP2 interpolated the bands from 407 irreducible k-points. The sums over the Fermi surface are at 300 K, without spin–orbit coupling. The plasma frequency is Drude's, unscreened. All electrons are taken to have one mean free path λ, which isn't calculated. Correlations that make electrons heavier are left out."], "structure": {"cell": {"a": 5.265, "b": 9.203, "c": 8.988}, "sites": [["Sc", "2a", 0, 0, 0], ["Au", "2a", 0, 0, 0.3258], ["Au", "2a", 0, 0, 0.6627], ["Au", "2b", 0, 0.5, 0.2656], ["Au", "4d", 0, 0.324, 0.5187], ["Au", "4d", 0, 0.3236, 0.0031], ["Zn", "2b", 0, 0.5, 0.755], ["Zn", "8e", 0.2509, 0.2493, 0.7606]], "relaxed_in": "r²SCAN", "starting_structure": "a calculated one from the Alexandria database"}, "values": {"plasma_frequency_eV": 4.79, "rms_fermi_velocity_1e5_m_per_s": 6.3, "resistivity_times_mean_free_path_1e-16_ohm_m2": 14.8, "lowest_plasma_frequency_eV": 4.47, "highest_plasma_frequency_eV": 5.07, "resistivity_times_mean_free_path_along_best_axis_1e-16_ohm_m2": 13.6, "resistivity_times_mean_free_path_along_worst_axis_1e-16_ohm_m2": 16.5}, "ground_state": {"method": "r²SCAN", "program": "dft", "energy_above_hull_meV_per_atom": 57, "magnetic_order": "none"}, "notes_on_the_results": {"notes": ["The plasma frequency is 5.07 eV along c, 4.80 along a and 4.47 along b, with a root mean square of 4.79. On their own k-mesh, these sums have 0.37 states per eV and atom at the Fermi level.", "The resistivity times λ is 13.6 × 10⁻¹⁶ Ω m² along c, 14.5 along a and 16.5 along b, with a harmonic mean of 14.8."]}, "run_times": {"this_property": ["r²SCAN single point with band energies, 5 runs (13 atoms, 256 k-points): from 34 s (bands at 71 k-points) to 2.5 min (bands at 320 k-points) on 16 vCPUs (Intel Xeon), summing to 6.0 min.", "BoltzTraP2, band interpolation and Boltzmann transport, 3 runs (13 atoms, 7 bands): from 9 s (71 irreducible k-points) to 10 s (407 irreducible k-points) on 4 vCPUs (Intel Xeon), summing to 29 s.", "Together these used 98 vCPU-minutes."]}}